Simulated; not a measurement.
{"formula": "Ti5In3", "space_group": "Fmmm", "property": "relaxed structure and formation energy", "method": {"name": "r²SCAN", "program": "dft", "known_error": "On alloys and other crystals with few anions or none in our tests, it missed measured formation enthalpies by 0.05 eV per atom and volumes by 1.5% on average. Its competing phases and elements may have used any of our builds. Put on one zero, their energies agreed within 0.13 meV per atom in nine of ten, but about one magnetic run in fifty ended in another state."}, "notes": ["A learned potential took the relaxation's first steps, and DFT finished it. No distortion of lower symmetry was looked for, except any that an order of spins or orbitals brings, so the crystal may be unstable against one.", "The hull is built from a list of measured and predicted phases of these elements, in the same method. Most of those were relaxed by a learned potential and then loosely by DFT, which in a few left the potential's cell as it was.", "In our tests the cohesive energies of 22 transition metals missed by 0.4 eV per atom on average, and a compound carries its elements' errors in proportion.", "The states at the Fermi level are averaged over about 0.1 eV.", "A label such as Ti1 counts that element's sites, in the structure's order.", "The formation energy is relative to ω-Ti (lower in r²SCAN than its usual form) and tetragonal In.", "r²SCAN can give a metal moments that are too large, or that the real one lacks, and can choose the wrong order."], "caution": "Some of these results are doubtful; see the notes after them.", "values": {"formation_energy_eV_per_atom": -0.197, "energy_above_hull_meV_per_atom": 40, "cohesive_energy_eV_per_atom": 4.02, "band_gap_eV": 0.0, "states_at_fermi_level_per_eV_per_atom": 0.67, "unenhanced_sommerfeld_coefficient_mJ_per_K2_per_mol_of_atoms": 1.57, "density_g_per_cm3": 6.38, "volume_Å3_per_atom": 18.99, "magnetic_order": "antiferromagnetic", "kind_of_order_is_decided_in_this_method": true, "net_moment_μB_per_formula_unit": 0.0, "dimensions_of_bonding": 3, "is_polar": false, "nearest_neighbours_Å": {"Ti–Ti": 2.86, "Ti–In": 2.89}, "neighbours": {"Ti1": "4 In (2 at 2.89 and 2 at 2.97 Å) and 8 Ti at 2.98 Å [cuboctahedron]", "Ti2": "6 Ti at 2.86 to 3.07 Å and 6 In (2 at 2.98, 2 at 3.00 and 2 at 3.07 Å) [cuboctahedron]", "In1": "10 Ti (2 at 2.97 and 8 at 2.98 Å) and 2 In at 3.03 Å [cuboctahedron]", "In2": "9 Ti (1 at 2.89, 4 at 3.00 and 4 at 3.07 Å) and 3 In (2 at 2.98 and 1 at 3.03 Å) [cuboctahedron]"}, "lowest_mixture_of_other_formulas": [{"formula": "Ti2In", "space_group": "I4/mmm", "share_of_atoms": 0.75, "formation_energy_eV_per_atom": -0.227, "structure_is_from": "OQMD"}, {"formula": "TiIn", "space_group": "P4/mmm", "share_of_atoms": 0.25, "formation_energy_eV_per_atom": -0.263, "structure_is_from": "the Materials Project"}], "energy_above_that_mixture_meV_per_atom": 40}, "structure": {"cell": {"a": 5.948, "b": 8.617, "c": 11.855}, "sites": [["Ti", "4a", 0, 0, 0], ["Ti", "16j", 0.25, 0.25, 0.1205], ["In", "4b", 0, 0, 0.5], ["In", "8i", 0, 0, 0.2441]], "relaxed_in": "r²SCAN", "before_relaxation": {"source": "a calculated one from the Alexandria database", "space_group": "Fmmm", "cell": {"a": 6.339, "b": 7.441, "c": 12.672}, "sites": [["Ti", "4a", 0, 0, 0], ["Ti", "16j", 0.25, 0.25, 0.1187], ["In", "4b", 0, 0, 0.5], ["In", "8i", 0, 0, 0.2425]]}}, "notes_on_the_results": {"notes": ["The crystal's relaxation moved far from the starting structure.", "Without a learned potential's first steps, DFT ends in a similar structure, which isn't clearly lower.", "Another structure of this formula, one from Alexandria in space group Cmmm, lies 14 meV per atom below the crystal. That structure has a formation energy of −0.210 eV per atom and 18.9 Å³ per atom, and is listed with 8 atoms in its primitive cell. On its own mesh of k-points, that structure's gap is zero in r²SCAN.", "In its magnetic order, a distortion strains the crystal by up to 0.2%, which is averaged out in the structure that is given."]}, "run_times": {"relaxation_and_ground_state": ["The learned potential PET-MAD, first guess at the structure, which DFT may not use (8 atoms): 13 s on 4 vCPUs (Intel Xeon).", "r²SCAN single point, 25 runs (8 atoms): from 10 s (320 k-points, light settings) to 68 s (320 k-points, spin-polarised, light settings) on 4 vCPUs (Intel Xeon), summing to 11 min.", "r²SCAN single point, 44 runs (spin-polarised): from 5 s (8 atoms, 8×8×8 k-mesh, light settings) to 3.9 min (32 atoms, 128 k-points, light settings) on 16 vCPUs, summing to 20 min.", "r²SCAN relaxation, 13 runs (spin-polarised): from 10 s (8 atoms, 128 k-points, 5 steps) to 2.5 min (32 atoms, 75 k-points, 10 steps) on 16 vCPUs, summing to 11 min.", "r²SCAN single point with band energies (16 atoms, 288 k-points, bands at 224 k-points, spin-polarised): 62 s on 16 vCPUs (Intel Xeon).", "Together these used 9.2 vCPU-hours."]}}